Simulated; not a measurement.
{"formula": "AgMnPuO6", "space_group": "P-31c", "property": "electric field gradients and quadrupole couplings", "method": {"name": "r²SCAN+U (U = 1.7 eV on Mn and 1 eV on Pu)", "program": "dft", "known_error": "In our tests on 74 crystals, none a known magnet or with a U, 83 quadrupole couplings lay typically 10% from the measured ones, but small ones can be far off, and in four salts with nearly degenerate d orbitals Fe's Mössbauer splittings were mostly 1.6 to 3 times too large."}, "notes": ["The gradients are for atoms at rest. Vzz is the tensor's principal value of largest size. A coupling is the size of eQVzz/h, for the isotope's tabulated quadrupole moment Q (Stone, IAEA, INDC(NDS)-0833, 2021).", "Spin–orbit coupling is left out, which can move the gradients at and beside Pu. In our tests it moved some heavy elements' by next to nothing, and Bi's in Bi₂Se₃ by over half.", "The gradients are those of the magnetic state, whose order, uneven filling of the orbitals or slight distortion can give a site a gradient or an asymmetry that the structure's symmetry forbids. Where it makes a site's atoms differ, the largest is given. An NQR line leaves out the hyperfine field of that order, which would split it.", "The remaining notes are on the crystal's structure and ground state.", "The ground state's two gaps alone don't show whether spin–orbit coupling has inverted the bands.", "In our tests on oxides, the gap in r²SCAN with a U missed measured ones by 0.5 eV on average, and was about as often too wide as too narrow.", "With spin–orbit coupling a gap in r²SCAN+U is usually too narrow, unless the bands are inverted, so it needn't be nearer the real one than the gap without.", "r²SCAN+U can choose the wrong magnetic order, or give one to a crystal that really has none."], "caution": "The crystal's structure or ground state is in some doubt; see the notes after the results.", "structure": {"cell": {"a": 5.213, "c": 9.813}, "sites": [["Ag", "2b", 0, 0, 0], ["Mn", "2c", "1/3", "2/3", 0.25], ["Pu", "2d", "2/3", "1/3", 0.25], ["O", "12i", 0.0157, 0.3716, 0.144]], "relaxed_in": "r²SCAN+U (U = 1.7 eV on Mn and 1 eV on Pu)", "starting_structure": "a calculated one from the Alexandria database"}, "values": {"sites": {"Ag": {"Vzz_1e21_V_per_m2": -2.75, "asymmetry": 0.0}, "Mn": {"Vzz_1e21_V_per_m2": -0.01, "asymmetry": 0.0, "Vzz_axis": "along c", "isotope": "55Mn", "quadrupole_coupling_size_MHz": 0.08, "highest_NQR_line_MHz": 0.024}, "Pu": {"Vzz_1e21_V_per_m2": null}, "O": {"Vzz_1e21_V_per_m2": -7.03, "asymmetry": 0.38, "isotope": "17O", "quadrupole_coupling_size_MHz": 4.35, "highest_NQR_line_MHz": 1.27}}}, "ground_state": {"method": "r²SCAN+U", "program": "dft", "energy_above_hull_meV_per_atom": 166, "magnetic_order": "ferromagnetic"}, "notes_on_the_results": {"notes": ["In 10²¹ V/m², Vzz comes out as +36.5 (asymmetry 0.00) at Pu. That isn't given as a value, since the f shell may be partly filled, and this calculation can't be relied on for which of its orbitals are filled.", "By Löwdin's projections, Mn's d orbitals hold 5.02 electrons, and dxy + dx²−y² − (dxz + dyz)/2 − dz² is +0.01, with z along the axis of Vzz. These counts move charge from anions to cations, so they compare only between sites with like neighbours, and to about 0.03 electron. A positive imbalance makes Vzz more positive, but uneven p orbitals, which aren't counted, often outweigh it.", "The remaining notes are on the crystal's structure and ground state.", "The ground state's moments on plutonium are the spins alone, without the orbital moments that spin–orbit coupling brings. The real moments on plutonium, and their order, may be quite different, or they may vanish.", "The electrons with a U may settle in several states, and this is the lowest that a search found in this cell."]}, "run_times": {"this_property": ["r²SCAN+U single point with electric field gradients (18 atoms, 196 k-points, spin-polarised): 36 s on 16 vCPUs (Intel Xeon).", "r²SCAN+U single point (18 atoms, 196 k-points, spin-polarised): 46 s on 16 vCPUs (Intel Xeon).", "Together these used 22 vCPU-minutes."]}}